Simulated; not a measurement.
{"defect": "interstitial H", "place": "0.2 Å into the Si₀.₇₅Ge₀.₂₅ from interface 1, relaxed Si₀.₇₅Ge₀.₂₅(001) under SiO₂", "stack": "SiO₂ on relaxed Si₀.₇₅Ge₀.₂₅(001)", "series": ["interstitial H beside site 128 in a stack of SiO₂ on relaxed Si₀.₅Ge₀.₅(001), and in stacks of the same bonding, by the channel's share of Ge"], "model": "The clean cell has 212 atoms and is 11.0 × 11.0 Å in the plane. It repeats 18 Å of Si₀.₇₅Ge₀.₂₅ and 12 Å of amorphous SiO₂, with no vacuum. In the plane the Si₀.₇₅Ge₀.₂₅ has r²SCAN's lattice constant (a = 5.495 Å). The alloy is ordered, but its atoms that bond to the film's anions are all Si, and those that bear H are Ge. Its band edges are those of a 16-atom cell of another order, which in r²SCAN lay within 0.06 eV (about 10% of the gap) of the mean of six random 64-atom ones. The film is one small, fully bonded network of about 2.3 g/cm³, which stands in for the glass. The channel's atoms with one, two and three bonds to O number 5, 2 and 1 at interface 1, and 4, 3 and 2 at interface 2. The cell has the bonds of a model of SiO₂ on relaxed Si₀.₅Ge₀.₅(001). That is one of 48 networks that were annealed by switching bonds under a model of springs, with four H atoms on chosen sorts of site. The learned potential PET-MAD relaxed the lowest, and r²SCAN chose among eight for a low energy, a clean gap, a small field in the channel and a usual density. The cell was aged until 47 anneals and pushes with PET-MAD proposed nothing that r²SCAN put 0.01 eV lower. r²SCAN then relaxed its atoms and its period. A real interface has many local structures, and this is only one. The alloy's order has two planes of pure Si and two of half Ge in turn, which a trend with depth will follow.", "method": "Plane-wave PAW DFT in our DFT code, with waves that fade out about a cutoff of 510 eV and end at 561, the one k-point (¼, ¼, ¼) and 0.01 eV of Gaussian smearing. The meta-GGA r²SCAN and the screened hybrid HSE06 each relaxed all the atoms, at a fixed lattice. The learned potential PET-MAD, which knows no charge, relaxed 74 starts near this site and proposed 28 forms. Rough neutral single points, and then the relaxed states' orbitals, suggested which charges could be stable with the Fermi level between about -1.6 and 2.6 eV on HSE06's scale below. No charge past ±4 was tried, nor past ±2 in a cell that differs from the clean one only by an O atom or an added H. r²SCAN relaxed the likeliest forms, and some that were built by rule, with the charge +1, 0 or −1. In each charge that it held, it also relaxed any new form among the lowest two that another learned potential found from those forms and 32 or more distortions. That search had two rounds, whose starts and forms are counted together, repeats included. The second had more and other distortions, and handed up to twice as many forms to r²SCAN. HSE06 relaxed the lowest of them and further starts, with the charge +1, 0 or −1. Each charge's lowest state was then solved again, in every functional, with a free spin and a search for lower electronic states. A charge counts only if it stays at the defect. Its periodic images are removed by this study's own solution of Komsa and Pasquarello's model, with a Gaussian charge and a fitted dipole between layers of calculated permittivity, lined up at the far atoms. As a check, HSE06 relaxed each state again in a cell of twice the area, without that search. A layer's band edges are calculated apart, in the same functional on a k-mesh, and lined up by the potential at its inner atoms. They are the bulk material's, and lack a thin layer's confinement, though a monolayer's are those of the lone sheet. A crystal's have r²SCAN's shift from spin–orbit coupling, which nothing else has, and a glass's lie in the tails of its bands. No energy has vibrations or temperature.", "known_errors": "Against 10 measured levels of dangling bonds at Si and SiC under SiO₂, HSE06 was 0.58 eV off on average (28% of the gap). That failed our check, as it did no better between like cases than predicting no change. On Si its +1/0 levels were on average 0.31 eV too low (28%), and its 0/−1 levels 0.13 eV too high (12%). On SiC those of a C adatom over a second-layer C, which may not be the measured centre, were 2.01 eV too high (62%). Against 46 measured levels of main-group defects in bulk crystals, placed in the middle of such stacks' channels, HSE06 gave a value for 43, and was 0.13 eV off on average (7% of the gap). That missed our marks, but beat predicting no change between like cases. Against 24 measured levels of transition metals placed likewise, HSE06 was 0.18 eV off on average (13% of the gap). That passed our check. Against 9 measured levels in insulators, which are less surely assigned, HSE06 gave a value for 7, and was 0.54 eV off on average (8% of the insulator's calculated gap), mostly too low. That missed our marks, but beat predicting no change between like cases. Against 36 measured valence offsets at insulators, HSE06 was 0.73 eV off on average (36% of their size), mostly too low. That missed our marks, but beat predicting no change between like cases. HSE06's isotropic hyperfine couplings were a median of 22% from 9 measured ones. That missed our marks, but beat predicting no change between like cases. A 4×4 k-mesh moved r²SCAN's formation energies of seven defects by up to 0.03 eV (about 1%) in a stack on Si that is 12 Å wide, and a Si vacancy's by 0.18 eV (about 5%) in one of 11 Å. The search for forms had one round unless the method says two, and it can miss a lower one, above all in a glass. After one round, a harder search put some charge over 0.1 eV lower in r²SCAN in 18 of 70 random defects, by 0.55 eV on average (19% of those formation energies) and up to 1.3. After two, a third round did so in 8 of 50 others, by 0.47 eV on average (23% of those formation energies) and up to 1.0. A state with fewer than two unpaired electrons had our DFT code's light search for lower electronic states, and its standard one lowered none of 180 such states. In 139 defects, VASP's r²SCAN levels on the same structures differed by 0.02 eV on average (0.8% of the first layer's HSE06 gap).", "notes": ["In charge −1 it lies 2.0 Å into the Si₀.₇₅Ge₀.₂₅ from interface 1, relaxed Si₀.₇₅Ge₀.₂₅(001) under SiO₂."], "conventions": "Edges, levels and orbitals count from each functional's own valence edge of Si₀.₇₅Ge₀.₂₅, where that layer comes nearest to the defect. A formation energy has the Fermi level there, and exchanges atoms with H₂ molecules. Atoms keep their numbers in the clean stack. The near atoms' places count from the defect's centre, with z across the layers. Each is at its periodic image nearest that, so a bond may cross the cell's edge. An IAO charge is an atom's charge in our DFT code's intrinsic atomic orbitals. A distortion includes any shift of whole layers against each other, which so small a cell can exaggerate.", "band_edges_eV": {"HSE06": {"Si₀.₇₅Ge₀.₂₅": {"valence": 0.0, "conduction": 1.01}, "amorphous SiO₂": {"valence": -4.16, "conduction": 3.31}}, "HISS": {"Si₀.₇₅Ge₀.₂₅": {"valence": 0.0, "conduction": 1.27}, "amorphous SiO₂": {"valence": -4.7, "conduction": 3.84}}, "TASK": {"Si₀.₇₅Ge₀.₂₅": {"valence": 0.0, "conduction": 0.94}, "amorphous SiO₂": {"valence": -3.94, "conduction": 4.56}}, "r²SCAN": {"Si₀.₇₅Ge₀.₂₅": {"valence": 0.0, "conduction": 0.67}, "amorphous SiO₂": {"valence": -3.56, "conduction": 2.8}}, "G₀W₀ from HSE06, in the bulk crystal, on HSE06's scale, with no like correction to the defect's levels": {"known_error": "G₀W₀'s edges aren't shown to be better than the hybrids'. It has no vertex terms or vibrations, its gap of Si is 1.41 eV, or 26% over the 1.12 measured at room temperature, and a start from r²SCAN made seven crystals' gaps 6 to 15% narrower.", "Si₀.₇₅Ge₀.₂₅": {"valence": -0.55, "conduction": 0.72}}}, "lowest held charges as the Fermi level rises through the gap of Si₀.₇₅Ge₀.₂₅": {"HSE06": ["+1", "−1"], "HISS": ["+1", "−1"], "TASK": ["+1", "−1"], "r²SCAN": ["+1", "−1"]}, "charge_transition_levels": [{"charges": "+1/0", "eV": {"HSE06": 0.9, "HISS": 1.09, "TASK": 0.72, "r²SCAN": 0.66}, "against Si₀.₇₅Ge₀.₂₅": {"in the gap": ["HSE06", "HISS", "TASK", "r²SCAN"]}, "in_HSE06": {"both_charges_can_be_the_lowest": false, "mass_weighted_distortion_angstrom_root_u": 4.8, "note": "The two charges differ in their bonds, so the distortion and any relaxation energy include that rebonding, which may have a barrier.", "from the edges of Si₀.₇₅Ge₀.₂₅, eV": {"over_valence": 0.9, "under_conduction": 0.11}, "from the edges of amorphous SiO₂, eV": {"over_valence": 5.05, "under_conduction": 2.42}, "at the fixed atoms of charge 0": {"vertical_level_eV": -0.1, "relaxation_energy_eV": 0.99}, "eV in a cell of twice the area": 0.91}}, {"charges": "+1/−1", "eV": {"HSE06": 0.68, "HISS": 0.94, "TASK": 0.56, "r²SCAN": 0.49}, "against Si₀.₇₅Ge₀.₂₅": {"in the gap": ["HSE06", "HISS", "TASK", "r²SCAN"]}, "in_HSE06": {"both_charges_can_be_the_lowest": true, "note": "The two charges differ in their bonds, so the distortion and any relaxation energy include that rebonding, which may have a barrier.", "from the edges of Si₀.₇₅Ge₀.₂₅, eV": {"over_valence": 0.68, "under_conduction": 0.33}, "from the edges of amorphous SiO₂, eV": {"over_valence": 4.83, "under_conduction": 2.64}, "eV in a cell of twice the area": 0.66}}, {"charges": "0/−1", "eV": {"HSE06": 0.46, "HISS": 0.8, "TASK": 0.39, "r²SCAN": 0.33}, "against Si₀.₇₅Ge₀.₂₅": {"in the gap": ["HSE06", "HISS", "TASK", "r²SCAN"]}, "in_HSE06": {"both_charges_can_be_the_lowest": false, "mass_weighted_distortion_angstrom_root_u": 11.1, "note": "The two charges differ in their bonds, so the distortion and any relaxation energy include that rebonding, which may have a barrier.", "from the edges of Si₀.₇₅Ge₀.₂₅, eV": {"over_valence": 0.46, "under_conduction": 0.55}, "from the edges of amorphous SiO₂, eV": {"over_valence": 4.61, "under_conduction": 2.86}, "at the fixed atoms of charge −1": {"vertical_level_eV": -0.29, "relaxation_energy_eV": 0.75}, "eV in a cell of twice the area": 0.41}}], "U = E(q+1) + E(q−1) − 2E(q), in eV, by q": {"0": {"HSE06": -0.44, "HISS": -0.29, "TASK": -0.32, "r²SCAN": -0.33}}, "charge_states": [{"charge": "+1", "formation_energy_eV": {"HSE06": 0.55, "HISS": 0.38, "r²SCAN": 0.7}, "in_HSE06": {"net_spin_moment_mu_B": 0, "atoms": [{"atom": "H213", "bonds_angstrom": {"Si128": 1.614, "Si98": 1.636}, "bond_angles_degrees": [140.4], "iao_charge": -0.19}, {"atom": "Si98", "bonds_angstrom": {"O189": 1.63, "H213": 1.636, "Si90": 2.359, "Ge95": 2.394}, "bond_angles_degrees": [90.2, 100.3, 108.4, 114.6, 117.9, 119.4], "iao_charge": 0.8, "iao_charge_in_the_clean_stack": 0.5}, {"atom": "Si128", "bonds_angstrom": {"O179": 1.584, "O183": 1.598, "H213": 1.614, "Si101": 2.307}, "bond_angles_degrees": [97.6, 101.8, 104.3, 111.5, 118.6, 118.9], "iao_charge": 1.25, "iao_charge_in_the_clean_stack": 0.97}], "new_bonds_angstrom": {"Si98–H213": 1.64, "Si128–H213": 1.61}, "broken_bonds_angstrom": {"Si98–Si128": 3.06}, "largest_move_of_a_host_atom_angstrom": {"within 5 Å": 0.4, "beyond": 0.58}, "included_correction_for_periodic_images_eV": 0.07, "near_atoms_angstrom": {"H213": [-0.14, -0.25, -0.24], "Si128": [0.24, -1.57, 0.61], "Si98": [-1.43, 0.48, -0.93], "O179": [0.76, -1.0, 2.0], "O189": [-2.19, 1.04, 0.39], "O183": [-1.19, -2.27, 0.77], "Ge95": [0.03, 1.97, -2.11], "O143": [2.1, 2.15, 0.23], "Si101": [1.76, -2.47, -0.87], "O193": [0.11, 1.31, 2.95], "Si119": [1.27, 0.2, 2.97], "Si133": [-3.12, 0.59, 1.66], "Si90": [-2.64, -1.15, -2.14], "O150": [2.66, 0.75, 2.37], "Si103": [1.49, 3.32, -0.71], "Si94": [2.85, -0.91, -2.19], "Si85": [1.43, 0.46, -3.48]}}, "change of HSE06's formation energy in a cell of twice the area, eV": 0.02, "higher_forms_without_the_electronic_search": {"r²SCAN": [{"eV_higher": 0.39, "net_spin_moment_mu_B": 0, "new_bonds_angstrom": {"Si101–H213": 1.61, "Si128–H213": 1.55}, "broken_bonds_angstrom": {"Si101–Si128": 3.07}}, {"eV_higher": 0.8, "net_spin_moment_mu_B": 0, "new_bonds_angstrom": {"O143–H213": 1.01}}, {"eV_higher": 1.18, "net_spin_moment_mu_B": 0, "new_bonds_angstrom": {"O179–H213": 1.0}}]}}, {"charge": "0", "formation_energy_eV": {"HSE06": 1.45, "HISS": 1.47, "r²SCAN": 1.36}, "in_HSE06": {"net_spin_moment_mu_B": 1, "atoms": [{"atom": "H213", "bonds_angstrom": {"Si128": 1.487}, "iao_charge": -0.18}, {"atom": "Si98", "bonds_angstrom": {"O189": 1.649, "Si90": 2.357, "Ge95": 2.411}, "bond_angles_degrees": [114.8, 117.5, 120.7], "iao_charge": 0.55, "iao_charge_in_the_clean_stack": 0.5}, {"atom": "Si128", "bonds_angstrom": {"H213": 1.487, "O179": 1.62, "O183": 1.626, "Si101": 2.313}, "bond_angles_degrees": [106.1, 107.9, 108.6, 108.7, 111.6, 113.7], "iao_charge": 1.14, "iao_charge_in_the_clean_stack": 0.97}], "new_bonds_angstrom": {"Si128–H213": 1.49}, "broken_bonds_angstrom": {"Si98–Si128": 3.49}, "largest_move_of_a_host_atom_angstrom": {"within 5 Å": 0.92, "beyond": 0.7}, "hirshfeld_spins": {"Si98": 0.44}, "hyperfine_couplings_MHz": [{"atom": "Si98", "isotope": "Si-29", "isotropic": -350.9, "principal_values": [-461.0, -297.1, -294.5]}, {"atom": "Si90", "isotope": "Si-29", "isotropic": -45.4, "principal_values": [-52.0, -42.9, -41.2]}, {"atom": "Si85", "isotope": "Si-29", "isotropic": -40.1, "principal_values": [-48.4, -36.2, -35.6]}, {"atom": "O189", "isotope": "O-17", "isotropic": -31.3, "principal_values": [-46.9, -23.9, -23.1]}], "localised_orbitals": [{"eV": -0.05, "spin": "up", "filling": 1.0, "share_on_the_near_atoms": 0.63, "largest_shares": {"Si98": 0.37, "Ge95": 0.06}}], "included_correction_for_periodic_images_eV": 0.0, "near_atoms_angstrom": {"H213": [0.0, 0.0, 0.0], "Si128": [0.23, -1.34, 0.59], "Si98": [-1.92, 0.86, -1.06], "O189": [-2.19, 0.97, 0.57], "O183": [-1.21, -2.08, 0.73], "O179": [0.85, -1.16, 2.08], "Ge95": [-0.01, 1.93, -2.07], "O143": [2.11, 2.17, 0.21], "Si101": [1.7, -2.43, -0.82], "O193": [0.08, 1.18, 2.99], "Si119": [1.29, 0.11, 2.97], "Si90": [-2.65, -1.1, -2.15], "O150": [2.64, 0.75, 2.35], "Si133": [-3.16, 0.55, 1.79], "Si103": [1.47, 3.31, -0.74], "Si94": [2.84, -0.94, -2.19], "Si85": [1.41, 0.46, -3.46]}}, "change of HSE06's formation energy in a cell of twice the area, eV": 0.03, "higher_forms_without_the_electronic_search": {"r²SCAN": [{"eV_higher": 0.11, "net_spin_moment_mu_B": 1, "new_bonds_angstrom": {"Si128–H213": 1.5}, "broken_bonds_angstrom": {"Si98–Si128": 2.85}}, {"eV_higher": 0.17, "net_spin_moment_mu_B": 1, "new_bonds_angstrom": {"Si98–H213": 1.49}, "broken_bonds_angstrom": {"Si98–Si128": 3.56}}, {"eV_higher": 0.21, "net_spin_moment_mu_B": 1, "new_bonds_angstrom": {"Si98–H213": 1.48}, "broken_bonds_angstrom": {"Si90–Si98": 3.48}}, {"eV_higher": 0.25, "net_spin_moment_mu_B": 1, "new_bonds_angstrom": {"Ge102–H213": 1.53}, "broken_bonds_angstrom": {"Ge91–Ge102": 3.3}}, {"eV_higher": 0.36, "net_spin_moment_mu_B": 1, "new_bonds_angstrom": {"Si101–H213": 1.63}}, {"eV_higher": 0.41, "net_spin_moment_mu_B": 1, "new_bonds_angstrom": {"Si98–H213": 1.83, "Si128–H213": 1.74}}, {"eV_higher": 1.07, "net_spin_moment_mu_B": 1, "new_bonds_angstrom": {"O143–H213": 0.98}}]}}, {"charge": "−1", "formation_energy_eV": {"HSE06": 1.91, "HISS": 2.26, "r²SCAN": 1.69}, "in_HSE06": {"net_spin_moment_mu_B": 0, "atoms": [{"atom": "H213", "bonds_angstrom": {"Si98": 1.816}, "iao_charge": -0.28}], "new_bonds_angstrom": {"Si98–H213": 1.82}, "largest_move_of_a_host_atom_angstrom": {"within 5 Å": 0.24, "beyond": 0.14}, "localised_orbitals": [{"eV": -0.23, "spin": "both", "filling": 1.0, "share_on_the_near_atoms": 0.64, "largest_shares": {"H213": 0.24, "Si98": 0.07, "Si128": 0.05, "Si90": 0.04}}], "included_correction_for_periodic_images_eV": 0.04, "near_atoms_angstrom": {"Si98": [-1.08, 0.19, -0.83], "Si128": [0.05, -1.31, 0.51], "H213": [0.04, -0.87, -1.78], "O179": [0.59, -0.92, 2.0], "O189": [-2.12, 1.15, 0.2], "Ge95": [0.07, 1.89, -2.05], "O183": [-1.07, -2.49, 0.81], "Si101": [1.66, -2.27, -0.82], "O143": [2.16, 2.22, 0.24], "Si119": [1.21, 0.24, 2.91], "O193": [0.16, 1.46, 3.01], "Si133": [-2.99, 0.63, 1.44], "Si90": [-2.58, -1.1, -2.11], "O150": [2.63, 0.72, 2.32], "Si103": [1.49, 3.34, -0.73], "Si94": [2.87, -0.9, -2.23], "Si85": [1.46, 0.49, -3.48]}}, "change of HSE06's formation energy in a cell of twice the area, eV": -0.02, "higher_forms_without_the_electronic_search": {"HSE06": [{"eV_higher": 0.1, "net_spin_moment_mu_B": 0, "new_bonds_angstrom": {"Si98–H213": 1.52}, "broken_bonds_angstrom": {"Si90–Si98": 2.71}}], "r²SCAN": [{"eV_higher": 0.15, "net_spin_moment_mu_B": 0, "new_bonds_angstrom": {"Si101–H213": 1.52}, "broken_bonds_angstrom": {"Ge93–Si101": 2.86}}, {"eV_higher": 0.21, "net_spin_moment_mu_B": 0, "new_bonds_angstrom": {"Si128–H213": 1.6}}, {"eV_higher": 0.24, "net_spin_moment_mu_B": 0, "new_bonds_angstrom": {"Si105–H213": 1.51}}, {"eV_higher": 0.3, "net_spin_moment_mu_B": 0, "new_bonds_angstrom": {"Ge102–H213": 1.55}, "broken_bonds_angstrom": {"Ge91–Ge102": 3.11}}, {"eV_higher": 0.47, "net_spin_moment_mu_B": 0, "new_bonds_angstrom": {"Si94–H213": 1.61}, "broken_bonds_angstrom": {"Si86–Si94": 2.7}}, {"eV_higher": 0.85, "net_spin_moment_mu_B": 0, "new_bonds_angstrom": {"Si98–H213": 1.49}, "broken_bonds_angstrom": {"Si98–Si128": 3.77}}, {"eV_higher": 1.46, "net_spin_moment_mu_B": 0, "new_bonds_angstrom": {"O143–H213": 0.98}, "broken_bonds_angstrom": {"Si103–O143": 3.03}}]}}], "agreement_of_the_functionals": {"formation_energies_of_one_sign": "3 of 3"}, "run_times": ["r²SCAN relaxation in our DFT code, 38 runs (212 to 213 atoms): 55 to 737 s each on 16 vCPUs (AMD EPYC, AMD EPYC 9755, Intel Xeon).", "search of the defect's forms with the learned potential PET-MAD, 2 runs (213 atoms): 402 to 408 s each on 16 vCPUs (AMD EPYC, Intel Xeon).", "r²SCAN single point with a search for lower states in our DFT code, 4 runs (212 to 213 atoms): 92 to 501 s each on 16 vCPUs (AMD EPYC, AMD EPYC 9755, Intel Xeon).", "r²SCAN rough single points on the proposed forms in our DFT code, 8 runs (213 atoms): 64 to 148 s each on 16 vCPUs (AMD EPYC, Intel Xeon, Intel Xeon 6975P-C).", "relaxations with a learned potential, and not DFT, 6 runs (213 atoms): 5 to 15 s each on one shared H100.", "HSE06 relaxation in our DFT code, 5 runs (212 to 213 atoms): 258 to 760 s each on 16 vCPUs (AMD EPYC, Intel Xeon).", "HSE06 single point with a search for lower states in our DFT code (212 atoms): 30 s on one H200.", "HSE06 single point with a search for lower states in our DFT code, 5 runs (213 atoms): 593 to 1,022 s each on 32 vCPUs (AMD EPYC, AMD EPYC 9755, Intel Xeon).", "HISS single point with a search for lower states in our DFT code, 3 runs (213 atoms): 484 to 938 s each on 32 vCPUs (AMD EPYC, Intel Xeon).", "HISS single point with a search for lower states in our DFT code (212 atoms): 56 s on one H200.", "TASK single point with a search for lower states in our DFT code, 4 runs (212 to 213 atoms): 88 to 289 s each on 16 vCPUs (AMD EPYC, AMD EPYC 9755, Intel Xeon, Intel Xeon 6975P-C).", "HSE06 relaxation in our DFT code, 4 runs (424 to 425 atoms): 31 to 112 s each on one H100."]}